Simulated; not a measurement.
{"step": "Si2H6* + Cl* → SiH3SiH2* + HCl*", "covered_by": "Cl*, 7 in the cell, or 7.2 a nm²", "face": "CsCl-type RuSi(110)", "about": "Part of a network of reactions for the thermal atomic layer deposition of RuSi on itself. The slab was cut from the crystal at rev-vdW-DF2's lattice (a = 2.931 Å), and is 6.3 Å thick, with its lowest 50% of atoms held and Ru and Si outermost. In rev-vdW-DF2 it had the lowest surface energy of 8 endings of 5 low-index faces that aren't polar, each in its smallest cell, at chemical potentials midway between those of the film's equilibria with its two neighbouring solids. In rev-vdW-DF2's tests of this slab with Cl, CO and an adatom, a finer k-mesh than the energies' moved an energy of adsorption by up to 0.03 eV (1.5%), a wider cell (where the site was the same) by 0.02 eV (1.1%), and more held layers by 0.04 eV (2.2%), where the percentages are of those energies' mean size. The film is taken to be this form of the crystal, though it may grow in another, or be amorphous.", "method": "Plane-wave PAW DFT in our DFT code. rev-vdW-DF2 made the structures and vibrations, from starts that learned potentials proposed, and r²SCAN+rVV10, optB88-vdW and RPBE are single points on those structures. optB88-vdW is close kin to rev-vdW-DF2, so their agreement shows little. RPBE has no dispersion, so it binds large fragments too weakly, to the slab and to each other. A star marks what is adsorbed. Energies are electronic, with no zero-point energy unless they say so. PET-MAD ran with D3 dispersion. The slab is Ru32Si32, with its lowest 32 atoms held, in a cell of 0.97 nm² by 25 Å, with a dipole correction. Its k-mesh is 2×2 shifted for structures and 3×3 for energies, which are extrapolated from a Gaussian smearing of 0.2 eV. Each energy had a search for lower electronic states. rev-vdW-DF2's also tested for a magnet, and the other methods have spin only where it found one. In a bond or a structure the slab's atoms are marked (s) and the layer's (l), and z is from the slab's highest atom under the layer alone. Atoms count as bonded within 1.22 times the sum of their covalent radii plus 0.1 Å, and hollows of different stacking aren't told apart. Wavenumbers are with the slab held still, so by the reduced mass the stretch of a bond to one of its atoms is too low, by up to about half where that atom is much the lighter. The layer is held still too, so the stretch of a heavy atom's bond to one of its light atoms can be several times too low. The layer's copies are spectators, and whatever the equation names is added to them. Every structure has that same count, which stay whole on the slab but are arranged anew, and its energy is taken against the layer alone, as its own search arranged it, which needn't be the lowest way. What is added can squeeze the spectators into the rest of a small cell, which can cost more than on a wide face at this coverage. Only a metal atom that is added, bare or in a complex, may bond to spectators, and not if one of its ligands is their like. Any other bond to one counts as another species, and so as another step. Whether such a layer would form, or last at a process's temperature, isn't tested here. Each reactant and product is at its lowest found, in a cell of its own with the whole layer. But Si2H6* was sought by landing the free molecule, so a lower form may lie behind a barrier. A path may pass through such a form, and the values still count from the given one.", "the_layer_alone_in_rev-vdW-DF2": {"copies_by_their_bonds": {"Cl to 1 Ru and 1 Si": 4, "Cl to 1 Ru": 1, "Cl to 2 Ru and 1 Si": 1, "Cl to 1 Si": 1}}, "search": "The learned potential PET-MAD began 18 scans and 40 guesses with the bonds half made, tried tops in 112 further arrangements of the spectators, and refined the lowest. Another search began from a low pose of Si2H6* that DFT had relaxed. DFT tried only the lowest few paths, and a lower one may exist. Moves between sites, of the spectators too, are taken to be faster than the step.", "known_errors": ["Against 15 barriers of small molecules on Ru, Rh, Ir and NiAl, derived from measurements (three are those of functionals that match molecular beams, one of them RPBE), the mean absolute error was 0.41 eV (46% of the mean size) in rev-vdW-DF2, 0.50 (55%) in r²SCAN+rVV10, 0.35 (39%) in optB88-vdW and 0.16 (18%) in RPBE. On average rev-vdW-DF2 put the 7 from the gas 0.56 eV (77%) too low, the 5 splittings on the surface 0.29 eV (31%) too low and the 3 recombinations 0.28 eV (22%) too high. In rev-vdW-DF2, 29 differences between them of over 0.2 eV (0.87 on average) were 58% off, and 86% had the right sign. So rev-vdW-DF2 missed our pass mark (0.2 eV and 25%, with differences under 50% off and 85% right in sign). RPBE met it. Trends between faces are barely tested. No measured case had a halogen, a precursor or a large ligand, or was on Mo or a silicide.", "That check is of clean faces. Among spectators only two values were checked, water's binding among O on Ru and CO's barrier to burning among O on Rh (with 0.44 of a layer, against the measured 0.5), and the mean absolute error was 0.18 eV (20% of the mean size) in rev-vdW-DF2, 0.33 (37%) in r²SCAN+rVV10, 0.18 (21%) in optB88-vdW and 0.27 (30%) in RPBE. These are too few for a pass.", "A lower arrangement may exist. A fragment that is no step's reactant has seldom had such a start.", "Of 161 random states and tops on covered faces, a search twice as long from another seed found one lower by over 0.1 eV for 29 (18%), by 1.12 eV at most, and only a higher one for 25. It found one for 1 of the 2 that had none.", "In 14 random cases with no spin in the narrower cells, VASP's r²SCAN+rVV10 gave the saddles' heights over their two ends within 0.008 eV of this program's on average (1.0% of their mean size), and 0.04 eV at worst."], "outcome": "The top is a saddle that was converged on DFT's forces, with a negative curvature along its mode. DFT relaxations from its two sides gave the structures before and after it. Those could stop at 0.05 eV/Å, so either may be a shelf and no true minimum.", "top_above_the_reactants_eV": {"clean": {"rev-vdW-DF2": 0.76, "r²SCAN+rVV10": 0.86, "optB88-vdW": 0.75, "RPBE": 0.73}}, "top_above_the_products_eV": {"covered": {"rev-vdW-DF2": 0.97, "r²SCAN+rVV10": 1.09, "optB88-vdW": 0.86, "RPBE": 0.91, "range": "0.23 eV, 24% of their mean size (0.23 eV without RPBE)"}, "clean": {"rev-vdW-DF2": -0.1, "r²SCAN+rVV10": -0.08, "optB88-vdW": -0.07, "RPBE": 0.0}}, "rise_of_the_top_from_the_clean_face_eV": {"rev-vdW-DF2": 2.08, "r²SCAN+rVV10": 2.35, "optB88-vdW": 1.84, "RPBE": 2.61, "range": "0.77 eV, 35% of their mean size (0.51 eV without RPBE)", "signs": "agree"}, "rates": {"about": "By transition-state theory, at kT/h over the highest in free energy of the top and the two sides, with no tunnelling, diffusion or count of equivalent paths. Where two fragments meet, a constant is per site, and is to be multiplied by both coverages. The adsorbate's atoms vibrate harmonically on a rigid slab, with imaginary modes and those under 50 cm⁻¹ raised to that, which understates the entropy of what is loosely bound. They leave out the layer's own vibrations and the entropy of its arrangements.", "°C": [200, 300, 400]}, "in_rev-vdW-DF2": {"apart": {"Si2H6*": "Si to 2 Ru and 1 Si (×2); H to 1 Ru (×4)", "Cl*": "Cl to 2 Ru and 1 Si", "HCl*": "it lies clear of the slab", "SiH3SiH2*": "Si to 2 Ru and 1 Si (×2); H to 1 Ru"}, "along_the_path": {"before": {"eV_against_the_top_on_the_structures_mesh": -0.37, "parting_Si1–H3_Å": 1.67, "forming_H3–Cl9_Å": 2.52, "bonded": "Si to 2 Ru and 1 Si; H to 1 Ru (×2); Cl to 1 Ru"}, "top": {"eV_against_the_top_on_the_structures_mesh": 0.0, "parting_Si1–H3_Å": 2.2, "forming_H3–Cl9_Å": 1.55, "bonded": "Si to 2 Ru and 1 Si; H to 1 Ru; Cl to 1 Ru"}, "after": {"eV_against_the_top_on_the_structures_mesh": -0.08, "parting_Si1–H3_Å": 2.56, "forming_H3–Cl9_Å": 1.33, "bonded": "Si to 2 Ru and 1 Si; H to 1 Ru; Cl to 1 Ru"}}, "at_the_top": {"bonds_to_the_slab_Å": {"Si1–Ru(s)": [2.43, 2.62], "Si1–Si(s)": [2.78], "H2–Ru(s)": [1.71], "Cl9–Ru(s)": [2.49]}, "own_bonds_Å": {"Si1–H2": 1.72, "Si1–H4": 1.5, "Si1–Si5": 2.37, "Si5–H6": 1.49, "Si5–H7": 1.5, "Si5–H8": 1.49, "H3–Cl9": 1.55}, "bader_charge_e": 0.12, "bader_charges_e": {"Si1": 1.09, "H2": -0.39, "H3": 0.16, "H4": -0.62, "Si5": 2.1, "H6": -0.63, "H7": -0.63, "H8": -0.63, "Cl9": -0.34}, "work_function_eV": {"the_layer_alone": 5.92, "with_it": 5.72}, "wavenumbers_cm-1": "656i 52 92 135 146 164 207 218 237 268 421 484 488 512 688 727 752 804 825 907 911 1095 1612 2104 2144 2167 2201", "to_the_nearest_spectators_Å": ["Cl9–Cl(l) 3.24", "Si1–Cl(l) 3.41", "Si5–Cl(l) 3.43"]}}, "notes": ["HCl* is bound differently on the clean face (Cl to 1 Ru), so the two faces' values are of unlike states.", "Where a top lies below the reactants or the products, the barrier is only the rise to the higher of those."], "doubts": ["Some of these results are doubtful; see the notes after them."], "notes_on_the_results": {"doubts": ["Si2H6*, with the layer, moves an atom of the slab by about 0.78 Å, so it doesn't simply lie on the face as that was cut.", "On PET-MAD 32 of 40 starts of Si2H6* on the clean face broke up, so it may split as it lands. Its state is only the lowest that stayed whole.", "In rev-vdW-DF2 2 of 5 starts of HCl* didn't stay as they were. The lowest of those bonded to a spectator, or changed or pushed off one, 0.06 eV below the given state, which may be short-lived.", "SiH3SiH2*, with the layer, moves an atom of the slab by about 0.85 Å, so it doesn't simply lie on the face as that was cut.", "SiH3SiH2* on the clean face is 0.63 eV higher in rev-vdW-DF2 in the lowest pose found with no bond past the usual limit.", "In rev-vdW-DF2 1 of 6 starts of SiH3SiH2* on the clean face didn't stay as they were. The lowest of those became SiH2SiH2* + H*, 0.37 eV above the given state, which may be short-lived."]}, "run_times": ["a search for a fragment's layers with the learned potential PET-MAD (80 atoms): 1,948 s on 16 vCPUs (AMD EPYC).", "anneals by molecular dynamics, and relaxations with a learned potential, and not DFT (71 atoms): 162 s on one shared H100.", "relaxations with a learned potential, and not DFT (71 atoms): 2 s on one shared H100.", "rev-vdW-DF2 relaxation of a slab in our DFT code, 5 runs (71 atoms): 51 to 118 s each on 16 vCPUs (AMD EPYC, Intel Xeon).", "rev-vdW-DF2 single point on a slab in our DFT code, with a search for lower electronic states, 4 runs (71 to 80 atoms): 20 to 295 s each on 16 vCPUs (AMD EPYC, Intel Xeon).", "a search for a fragment's poses with the learned potential PET-MAD (72 atoms): 243 s on 16 vCPUs (AMD EPYC).", "a search for a step's saddles with the learned potential PET-MAD, 3 runs (73 to 80 atoms): 645 to 2,682 s each on 16 vCPUs (AMD EPYC, Intel Xeon).", "a search for a fragment's poses among spectators with the learned potential PET-MAD (79 atoms): 859 s on 16 vCPUs (AMD EPYC).", "rev-vdW-DF2 search for a saddle and its ends in our DFT code, with the learned potential PET-MAD choosing the steps, 2 runs (80 atoms): 422 to 713 s each on 16 vCPUs (AMD EPYC, Intel Xeon).", "r²SCAN+rVV10 single point on a slab in our DFT code, with a search for lower electronic states, 2 runs (71 to 80 atoms): 83 to 107 s each on 16 vCPUs (AMD EPYC).", "optB88-vdW single point on a slab in our DFT code, with a search for lower electronic states, 2 runs (71 to 80 atoms): 33 to 38 s each on 16 vCPUs (AMD EPYC).", "RPBE single point on a slab in our DFT code, with a search for lower electronic states, 2 runs (71 to 80 atoms): 23 to 69 s each on 16 vCPUs (AMD EPYC, Intel Xeon).", "rev-vdW-DF2 force constants of an adsorbate by finite differences in our DFT code, 2 runs (80 atoms): 416 to 498 s each on 16 vCPUs (Intel Xeon)."]}